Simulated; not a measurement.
{"molecule": "TiCl(NH3)", "what": "How amminechlorotitanium ionises, takes up an electron and breaks into ions, in the gas", "formula": "H3ClNTi", "ligands": {"NH3": "ammine"}, "about": "Each species is calculated as one molecule in vacuum, in its lowest form found. Molecules are chosen to fill series, and some have never been made.", "series": ["The ions of MCl(NH3), in the gas", "The ions of TiClₙ(NH3), in the gas", "Ions by the loss of Cl from MCl(NH3), in the gas", "Ions by the loss of Cl from TiClₙ(NH3), in the gas", "Ions by the loss of NH3 from MCl(NH3), in the gas", "Ions by the loss of NH3 from TiClₙ(NH3), in the gas"], "method": {"program": "PySCF 2.15.1, with density fitting. Our own code converges most of its orbitals, by direct minimisation, moves the atoms, and does some of its sums in a faster order.", "structures": "Relaxed in ωB97X-D3(BJ) and def2-TZVP (def2-SVP on C and H past 12 atoms), with core potentials beyond Kr, and with diffuse s and p functions for an anion. Differences of its forces gave the harmonic vibrations. Hirshfeld's charges and spins rest on spherical, spin-restricted Hartree–Fock atoms in their ground configurations, with fractional fillings.", "search": "A neutral's shapes, conformers and spins were searched with the learned potential OrbMol-v2, and then with DFT. Each ion was relaxed in its likely spins, first in def2-SVP, from the neutral's structure, from forms that the potential proposed and, with up to 8 atoms, from stretched and bent ones. It's the lowest form that any start reached, even if its bonds changed. Other isomers weren't searched for, and may lie lower.", "energies": "Differences of single points on those structures, with all electrons and scalar relativity (X2C), in x2c-TZVPPall with diffuse s, p and d functions (on H, x2c-TZVPall with a diffuse s). Each electronic state is the lowest found in ωB97X-D3(BJ), and the other methods start from it. Open shells are unrestricted, and so is a singlet where that was found to lower it. The main method is ωB97M-V, whose VV10 term is added after convergence, and B2GP-PLYP is a double hybrid. Each species has the spin that is lowest in ωB97M-V, unless all three other functionals put another lower. PBE0, and r²SCAN more so, tend to spread a hole or an extra electron too widely, which makes such ions too stable. An anion counts only if it holds its electron, in ωB97M-V and at its own structure, since the energy of one that doesn't depends on the basis.", "CCSD(T)": "On BHandHLYP's determinant of the same state, in x2c-QZVPPall with diffuse s to f functions (on H, x2c-TZVPPall with diffuse s and p). The empty orbitals are cut to the natural ones with fillings over about 10⁻⁴, and MP2 adds the rest. The valence is correlated, with the outer core of groups 1 to 12 and the filled d shell of groups 13 and 14. It isn't extrapolated to a complete basis.", "shared_terms": "Every method's value includes the same spin–orbit shift, from two-component X2C with Boettger's screening, in a split-valence basis, with 30% exact and 70% non-collinear Slater exchange, whose spin part is scaled where a transition metal's spin would otherwise change. In tests that scaling itself lowered a state by up to 0.14 eV (2% of an ionisation energy), and which states had it isn't recorded. The shift can also miss much of a degenerate level's lowering, which matters most in small radicals of heavy metals. Adiabatic values and thresholds are for 0 K, with the same unscaled zero-point energies. Vertical ones have none. An affinity is positive where the anion lies below the neutral.", "neutrals_whose_search_was_refined_in_PBE0-D3(BJ)_in_dft": ["TiCl", "NH3"]}, "checks_against_measurements": ["On 24 measured vertical ionisation energies of transition metals' compounds (d⁰ and d¹⁰ halides and oxides, metallocenes and two carbonyls), ωB97M-V is off by a mean of 0.22 eV (2.3%), which passes the limit of 5% that was set beforehand, as do its trends. It had no case like this one, so this counts as unchecked.", "On 23 measured adiabatic ionisation energies of transition metals' compounds (small oxides, carbonyls, Cp compounds and three monofluorides), ωB97M-V is off by a mean of 0.22 eV (2.9%), which passes the limit of 5% that was set beforehand, as do its trends. It had no case like this one, so this counts as unchecked.", "On 36 measured adiabatic electron affinities of transition metals' compounds (mostly oxides and carbonyls, with only two halides), ωB97M-V is off by a mean of 0.20 eV (9.8%), which passes the limit of 12% that was set beforehand, as do its trends. It had no case like this one, so this counts as unchecked.", "On 14 measured vertical detachment energies (two thirds of them of metal halides' closed-shell anions), ωB97M-V is off by a mean of 0.13 eV (2.7%), but that is too few to judge. It gave no value for 1 more. Its mean signed error is -2.0%, and its largest is 0.22 eV. Its differences between related molecules are 17% off, and 5 of the 5 that are clearly not zero have the right sign. The other methods' mean errors are PBE0-D3(BJ) 11.1% on 14, r²SCAN-D4 15.0% on 14, B2GP-PLYP-D3(BJ) 5.4% on 14, CCSD(T) 1.2% on 14.", "On 16 measured thresholds of dissociative ionisation (of halomethanes, three hydrides and three carbonyls), ωB97M-V is off by a mean of 0.25 eV (2.1%), which passes the limit of 3% that was set beforehand, as do its trends. It had no case like this one, so this counts as unchecked.", "Vertical affinities and the other thresholds have no check of their own."], "check_of_the_search": "120 of these molecules, of up to 25 atoms, were drawn at random and calculated again from other starts, with twice the search. Of 63 main-group ones, 59 kept their ionisation energies and adiabatic affinity within 0.05 eV (about 0.5% of an ionisation energy), and in 1 a value changed by over 0.2 eV or only one search found the ion. Of 57 with a transition metal, 54 kept their ionisation energies and adiabatic affinity within 0.05 eV (about 0.5% of an ionisation energy), and in none a value changed by over 0.2 eV or only one search found the ion.", "check_in_a_second_code": "Psi4 1.11 repeated ωB97M-V's single points for 56 small molecules drawn at random, from its own first guess and with no search for the electronic state. Of 99 adiabatic ionisation energies and affinities, 88 agree within 0.02 eV (about 0.2% of an ionisation energy, or 1% of an affinity), and 9 differ by over 0.1 eV. In 8 of those Psi4's total energies are the higher, as they would be if it stopped in a higher state. The median difference is 0.3 meV. ", "doubts": ["Some of these results are doubtful; see the notes after them."], "ionisation": {"vertical_ionisation_energy": {"eV": {"ωB97M-V": 5.95, "PBE0-D3(BJ)": 6.18, "r²SCAN-D4": 6.23, "B2GP-PLYP-D3(BJ)": 6.02, "CCSD(T)": 6.03}, "agreement": "They agree on its sign, and span 0.28 eV (5% of ωB97M-V's).", "of_which_eV": {"spin–orbit": 0.0}}, "adiabatic_ionisation_energy": {"eV": {"ωB97M-V": 5.73, "PBE0-D3(BJ)": 5.88, "r²SCAN-D4": 5.94, "B2GP-PLYP-D3(BJ)": 5.79, "CCSD(T)": 5.74}, "agreement": "They agree on its sign, and span 0.21 eV (4% of ωB97M-V's).", "of_which_eV": {"zero-point": 0.04, "spin–orbit": 0.0}}, "the_ion's_relaxation_from_the_neutral's_structure_in_ωB97M-V_eV": -0.27, "the_orbital_that_is_emptied_in_ωB97M-V": {"percent_on": {"Ti 4s": 54, "Ti 3d": 41}, "rms_radius_Å": 1.9, "without_that_electron_it_is_a": "triplet"}}, "attachment": {"vertical_electron_affinity": {"eV": {"ωB97M-V": 0.62, "PBE0-D3(BJ)": 0.58, "B2GP-PLYP-D3(BJ)": 0.57, "CCSD(T)": 0.74}, "of_which_eV": {"spin–orbit": 0.0}}, "anion's_vertical_detachment_energy": {"eV": {"ωB97M-V": 0.67, "PBE0-D3(BJ)": 0.63, "r²SCAN-D4": 0.6, "B2GP-PLYP-D3(BJ)": 0.63, "CCSD(T)": 0.79}, "agreement": "They agree on its sign, and span 0.19 eV (28% of ωB97M-V's).", "of_which_eV": {"spin–orbit": 0.0}}, "the_extra_electron's_orbital_in_the_relaxed_anion_in_ωB97M-V": {"percent_on": {"Ti 4s": 44, "H 1s": 9, "Ti 3d": 9, "N 2s": 6, "beyond the free atoms' filled and partly filled shells": 32}, "rms_radius_Å": 3.4, "without_that_electron_it_is_a": "quartet"}}, "breaking": {"a_threshold_is": "The least energy that an electron has to bring, for two parts at rest in their lowest forms. An ion can appear later than that, since no barrier or rate of breaking is calculated, and attachment happens only at the molecule's resonances, which aren't calculated either. A negative threshold means that the step gives out energy. To break a bond into neutrals or an ion pair, an electron usually has to excite the molecule first, which can take several eV more than the energy given. Only the breaks that are listed were calculated, and another, such as one within a ligand or the loss of H2 or HX, may need less.", "breaks": [{"parts": [{"species": "Ti(NH3)", "name": "amminetitanium", "spins": {"Ti(NH3)": "triplet", "Ti(NH3)⁺": "quartet"}, "in_ωB97M-V_eV": {"adiabatic ionisation energy": 5.27}, "notes": ["The lowest form found of Ti(NH3)⁻ doesn't hold its electron in ωB97M-V."]}, {"species": "Cl", "name": "chlorine atom", "spins": {"Cl": "doublet", "Cl⁺": "triplet", "Cl⁻": "singlet"}, "in_ωB97M-V_eV": {"adiabatic ionisation energy": 12.99, "adiabatic electron affinity": 3.59}}], "thresholds": [{"bond dissociation energy at 0 K": "TiCl(NH3) → Ti(NH3) + Cl", "eV": {"ωB97M-V": 4.74, "PBE0-D3(BJ)": 5.03, "r²SCAN-D4": 5.32, "B2GP-PLYP-D3(BJ)": 4.76, "CCSD(T)": 4.68}, "agreement": "They agree on its sign, and span 0.64 eV (14% of ωB97M-V's).", "of_which_eV": {"zero-point": -0.04, "spin–orbit": -0.04}}, {"dissociative ionisation": "e⁻ + TiCl(NH3) → Ti(NH3)⁺ + Cl + 2 e⁻", "eV": {"ωB97M-V": 10.01, "PBE0-D3(BJ)": 10.12, "r²SCAN-D4": 10.25, "B2GP-PLYP-D3(BJ)": 10.06, "CCSD(T)": 10.14}, "agreement": "They agree on its sign, and span 0.24 eV (2% of ωB97M-V's).", "of_which_eV": {"zero-point": -0.01, "spin–orbit": -0.04}}, {"dissociative ionisation": "e⁻ + TiCl(NH3) → Ti(NH3) + Cl⁺ + 2 e⁻", "eV": {"ωB97M-V": 17.72, "PBE0-D3(BJ)": 18.0, "r²SCAN-D4": 18.35, "B2GP-PLYP-D3(BJ)": 17.65, "CCSD(T)": 17.58}, "agreement": "They agree on its sign, and span 0.77 eV (4% of ωB97M-V's).", "of_which_eV": {"zero-point": -0.04, "spin–orbit": -0.01}}, {"dissociative attachment": "e⁻ + TiCl(NH3) → Ti(NH3) + Cl⁻", "eV": {"ωB97M-V": 1.15, "PBE0-D3(BJ)": 1.51, "r²SCAN-D4": 1.75, "B2GP-PLYP-D3(BJ)": 1.25, "CCSD(T)": 1.15}, "of_which_eV": {"zero-point": -0.04, "spin–orbit": 0.0}}, {"ion pair": "e⁻ + TiCl(NH3) → Ti(NH3)⁺ + Cl⁻ + e⁻", "eV": {"ωB97M-V": 6.42, "PBE0-D3(BJ)": 6.6, "r²SCAN-D4": 6.68, "B2GP-PLYP-D3(BJ)": 6.55, "CCSD(T)": 6.61}, "agreement": "They agree on its sign, and span 0.26 eV (4% of ωB97M-V's).", "of_which_eV": {"zero-point": -0.01, "spin–orbit": 0.0}}]}, {"parts": [{"species": "TiCl", "name": "titanium monochloride", "spins": {"TiCl": "quartet", "TiCl⁺": "triplet", "TiCl⁻": "triplet"}, "in_ωB97M-V_eV": {"adiabatic ionisation energy": 6.91, "adiabatic electron affinity": 1.16}}, {"species": "NH3", "name": "ammonia", "spins": {"NH3": "singlet", "NH3⁺": "doublet"}, "in_ωB97M-V_eV": {"adiabatic ionisation energy": 10.12}, "notes": ["No form of NH3⁻ was found that holds its electron and lies less than 1 eV above NH3, in ωB97X-D3(BJ) and without zero-point energy."]}], "thresholds": [{"bond dissociation energy at 0 K": "TiCl(NH3) → TiCl + NH3", "eV": {"ωB97M-V": 1.02, "PBE0-D3(BJ)": 1.11, "r²SCAN-D4": 1.13, "B2GP-PLYP-D3(BJ)": 1.09, "CCSD(T)": 1.08}, "agreement": "They agree on its sign, and span 0.11 eV (11% of ωB97M-V's).", "of_which_eV": {"zero-point": -0.08, "spin–orbit": 0.0}}, {"dissociative ionisation": "e⁻ + TiCl(NH3) → TiCl⁺ + NH3 + 2 e⁻", "eV": {"ωB97M-V": 7.94, "PBE0-D3(BJ)": 8.17, "r²SCAN-D4": 8.31, "B2GP-PLYP-D3(BJ)": 8.05, "CCSD(T)": 8.08}, "agreement": "They agree on its sign, and span 0.37 eV (5% of ωB97M-V's).", "of_which_eV": {"zero-point": -0.07, "spin–orbit": 0.0}}, {"dissociative ionisation": "e⁻ + TiCl(NH3) → TiCl + NH3⁺ + 2 e⁻", "eV": {"ωB97M-V": 11.14, "PBE0-D3(BJ)": 11.13, "r²SCAN-D4": 11.06, "B2GP-PLYP-D3(BJ)": 11.14, "CCSD(T)": 11.22}, "agreement": "They agree on its sign, and span 0.16 eV (1% of ωB97M-V's).", "of_which_eV": {"zero-point": -0.13, "spin–orbit": 0.0}}, {"dissociative attachment": "e⁻ + TiCl(NH3) → TiCl⁻ + NH3", "eV": {"ωB97M-V": -0.14, "PBE0-D3(BJ)": 0.13, "r²SCAN-D4": 0.25, "B2GP-PLYP-D3(BJ)": -0.04, "CCSD(T)": -0.21}, "of_which_eV": {"zero-point": -0.08, "spin–orbit": 0.0}}, {"ion pair": "e⁻ + TiCl(NH3) → TiCl⁻ + NH3⁺ + e⁻", "eV": {"ωB97M-V": 9.98, "PBE0-D3(BJ)": 10.15, "r²SCAN-D4": 10.18, "B2GP-PLYP-D3(BJ)": 10.01, "CCSD(T)": 9.93}, "agreement": "They agree on its sign, and span 0.25 eV (3% of ωB97M-V's).", "of_which_eV": {"zero-point": -0.13, "spin–orbit": 0.0}}]}], "notes": ["In ωB97M-V the lowest dissociative ionisation here is e⁻ + TiCl(NH3) → TiCl⁺ + NH3 + 2 e⁻, at 7.94 eV. It's the lowest in the other methods too.", "In ωB97M-V the lowest dissociative attachment here is e⁻ + TiCl(NH3) → TiCl⁻ + NH3, at -0.14 eV. It's the lowest in the other methods too."]}, "structures": [{"species": "TiCl(NH3)", "spin": "quartet", "⟨S²⟩_in_ωB97M-V": 3.75, "spins_relaxed": ["doublet", "quartet"], "electronic_energies_of_other_low_spins_over_this_one_eV": {"doublet": {"ωB97M-V": 0.01, "PBE0-D3(BJ)": 0.33, "r²SCAN-D4": 0.36, "B2GP-PLYP-D3(BJ)": 0.24}}, "starts_relaxed": {"by the learned potential": 82, "by DFT": 11}, "in_ωB97X-D3(BJ)": {"parts": [{"part": "Ti", "count": 1, "Hirshfeld_charge_e": 0.1, "Hirshfeld_spin": 2.84}, {"part": "Cl", "count": 1, "distances_Å": {"Ti–Cl": 2.305}, "Hirshfeld_charge_e": -0.36, "Hirshfeld_spin": 0.05}, {"part": "NH3", "count": 1, "distances_Å": {"Ti–N": 2.275}, "Hirshfeld_charge_e": 0.26, "Hirshfeld_spin": 0.11}], "angles_degrees": {"Cl–Ti–N": [180]}, "zero_point_energy_eV": 1.043, "harmonic_wavenumbers_cm⁻¹": "58 60 302 407 431 431 1203 1654 1655 3467 3578 3578", "atoms_Å": "Ti 0.000 0.000 0.000; Cl -0.136 -2.270 0.376; N 0.137 2.240 -0.371; H -0.635 2.738 0.067; H 0.112 2.456 -1.365; H 1.000 2.627 0.003"}}, {"species": "TiCl(NH3)⁺", "spin": "triplet", "⟨S²⟩_in_ωB97M-V": 2.0, "spins_relaxed": ["singlet", "triplet"], "electronic_energies_of_other_low_spins_over_this_one_eV": {"singlet": {"ωB97M-V": 0.38, "PBE0-D3(BJ)": 0.41, "r²SCAN-D4": 0.45, "B2GP-PLYP-D3(BJ)": 0.43, "note": "This is a mixture of spins (⟨S²⟩ is 1.00 in ωB97M-V), so the pure singlet's gap may differ much. It's probably about twice as large."}}, "starts_relaxed": {"by the learned potential": 40, "by DFT": 11}, "in_ωB97X-D3(BJ)": {"parts": [{"part": "Ti", "count": 1, "Hirshfeld_charge_e": 0.77, "Hirshfeld_spin": 1.94}, {"part": "Cl", "count": 1, "distances_Å": {"Ti–Cl": 2.188}, "Hirshfeld_charge_e": -0.15, "Hirshfeld_spin": 0.03}, {"part": "NH3", "count": 1, "distances_Å": {"Ti–N": 2.199}, "Hirshfeld_charge_e": 0.38, "Hirshfeld_spin": 0.04}], "angles_degrees": {"Cl–Ti–N": [107]}, "zero_point_energy_eV": 1.083, "harmonic_wavenumbers_cm⁻¹": "79 109 405 465 598 618 1340 1654 1664 3454 3537 3547", "atoms_Å": "Ti 0.000 0.000 0.000; Cl -1.193 -1.348 1.244; N -0.359 2.047 0.720; H -0.966 1.943 1.535; H -0.858 2.667 0.081; H 0.454 2.571 1.043"}}, {"species": "TiCl(NH3)⁻", "spin": "triplet", "⟨S²⟩_in_ωB97M-V": 2.2, "spins_relaxed": ["singlet", "triplet", "quintet"], "electronic_energies_of_other_low_spins_over_this_one_eV": {"singlet": {"ωB97M-V": 0.46, "PBE0-D3(BJ)": 0.51, "r²SCAN-D4": 0.54, "B2GP-PLYP-D3(BJ)": 0.45, "note": "This is a mixture of spins (⟨S²⟩ is 1.00 in ωB97M-V), so the pure singlet's gap may differ much. It's probably about twice as large."}}, "starts_relaxed": {"by the learned potential": 54, "by DFT": 13}, "in_ωB97X-D3(BJ)": {"parts": [{"part": "Ti", "count": 1, "Hirshfeld_charge_e": -0.42, "Hirshfeld_spin": 2.21}, {"part": "Cl", "count": 1, "distances_Å": {"Ti–Cl": 2.367}, "Hirshfeld_charge_e": -0.44, "Hirshfeld_spin": 0.04}, {"part": "NH3", "count": 1, "distances_Å": {"Ti–N": 2.224}, "Hirshfeld_charge_e": -0.14, "Hirshfeld_spin": -0.25}], "angles_degrees": {"Cl–Ti–N": [180]}, "zero_point_energy_eV": 1.002, "harmonic_wavenumbers_cm⁻¹": "73 74 294 392 408 409 1096 1599 1599 3324 3449 3449", "atoms_Å": "Ti 0.000 0.000 0.000; Cl -0.167 -2.360 0.062; N 0.159 2.218 -0.055; H -0.729 2.652 0.211; H 0.403 2.541 -0.995; H 0.881 2.545 0.593"}}], "notes_on_the_results": {"doubts": ["The doublet of TiCl(NH3) lies too close to its quartet to be sure of its spin.", "In ωB97M-V, TiCl(NH3)⁻ is a mixture of spins (⟨S²⟩ is 2.20, against 2.00 for a pure triplet), and no energy is corrected for that.", "In r²SCAN-D4, TiCl(NH3)⁺ at the neutral's structure slid away from the electronic state that it started in.", "In ωB97M-V, TiCl(NH3)⁻ at the neutral's structure is a mixture of spins (⟨S²⟩ is 2.24, against 2.00 for a pure triplet), and no energy is corrected for that."]}, "run_times": ["search over shapes, conformers and spins, with the learned potential OrbMol-v2, 2 runs (5 to 6 atoms): 28 to 33 s each on 4 vCPUs (AMD EPYC).", "ωB97X-D3(BJ) relaxations of a neutral species, with its vibrations, and its single points in four functionals and with spin–orbit coupling, and its ions at that structure, its Hartree–Fock orbitals and its dipole in small fields, in PySCF, 5 runs (1 to 6 atoms): 20 to 1,130 s each on 4 vCPUs (AMD EPYC).", "CCSD(T) in a quadruple-zeta basis, in PySCF, 6 runs (6 atoms): 217 to 440 s each on 8 vCPUs (AMD EPYC, Intel Xeon).", "search over the ions' shapes, conformers and spins, with the learned potential OrbMol-v2, 3 runs (4 to 6 atoms): 15 to 38 s each on 4 vCPUs (AMD EPYC).", "ωB97X-D3(BJ) relaxations of a cation, with its vibrations, and its single points in four functionals and with spin–orbit coupling, in PySCF, 5 runs (1 to 6 atoms): 14 to 636 s each on 4 vCPUs (AMD EPYC).", "ωB97X-D3(BJ) relaxations of an anion, with its vibrations, and its single points in four functionals and with spin–orbit coupling, in PySCF, 3 runs (1 to 6 atoms): 13 to 871 s each on 4 vCPUs (AMD EPYC).", "CCSD(T) in a quadruple-zeta basis, in PySCF, 10 runs (1 to 5 atoms): 6 to 219 s each on 4 vCPUs (AMD EPYC, Intel Xeon).", "ωB97X-D3(BJ) relaxations of an anion, in PySCF, 2 runs (4 to 5 atoms): 21 to 478 s each on 4 vCPUs (AMD EPYC)."]}